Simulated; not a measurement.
{"formula": "Ga2VBr2Cl6", "space_group": "P-3", "property": "magnetic ground state among collinear orders", "method": {"name": "r²SCAN+U+rVV10 (U = 1 eV on V)", "program": "dft", "known_error": "On oxides and halides with a U in our tests, it told rightly whether a magnet has a net moment or is an antiferromagnet in 158 of 184, missed measured ordered moments by 0.3 μB on average, and gave an order to 10 of 11 that really have none. Its competing phases and elements may have used any of our builds. Put on one zero, their energies agreed within 0.13 meV per atom in nine of ten, but about one magnetic run in fifty ended in another state."}, "notes": ["The moments are spins alone, and a site's is that within a sphere whose radius is about 0.4 of its atom's shortest bond.", "In our tests on five chlorides and bromides, the gap in r²SCAN with a U was up to 1.5 eV too narrow.", "The nearest spins form triangles, whose three spins can't all be opposed. So a non-collinear order, which this search leaves out, may be lower."], "caution": "Some of these results are doubtful; see the notes after them.", "structure": {"cell": {"a": 6.122, "c": 10.609}, "sites": [["Ga", "2d", "1/3", "2/3", 0.2138], ["V", "1a", 0, 0, 0], ["Br", "2d", "1/3", "2/3", 0.4258], ["Cl", "6g", -0.0066, 0.3275, 0.138]], "relaxed_in": "r²SCAN+U+rVV10 (U = 1 eV on V)", "starting_structure": "a calculated one from the Alexandria database"}, "values": {"magnetic_order": "antiferromagnetic", "kind_of_order_is_decided_in_this_method": true, "net_moment_μB_per_formula_unit": 0.0, "site_moments_μB": {"V": [2.49, -2.49]}, "list_of_orders": [{"order": "the ground state's order (spins opposed in 2/3 of the V–V pairs at 6.12 Å and none at 10.61 Å)", "energy_meV_per_magnetic_atom": -0.9}, {"order": "spins opposed in 2/3 of the V–V pairs at 6.12 Å and all at 10.61 Å", "energy_meV_per_magnetic_atom": -0.9}, {"order": "parallel spins", "energy_meV_per_magnetic_atom": 0}, {"order": "spins opposed in none of the V–V pairs at 6.12 Å and all at 10.61 Å", "energy_meV_per_magnetic_atom": 0.0}]}, "ground_state": {"method": "r²SCAN+U+rVV10", "program": "dft", "energy_above_hull_meV_per_atom": 41}, "notes_on_the_results": {"notes": ["By their coarse meshes of k-points, the list's energies can be several meV off.", "The lowest orders that were compared lie within 1 meV per magnetic atom of each other, so in this method the crystal would order only below about 10 K, if at all, unless other pairs of spins couple more strongly.", "Spins are opposed in 2/3 of the V–V pairs at 6.12 Å. The spins form alternating (100) layers, 5.3 Å apart. With its spins parallel, the net moment is 3.00 μB per formula unit, which counts the spin outside the spheres too.", "This is the lowest state found from five collinear starts. The list's distances and energies, per V, are from rougher runs with fewer k-points, on the structure relaxed from parallel spins. With the full k-points, and relaxed only where that promised a gain, this state lies 0.9 meV per V below parallel spins. Relaxing this order promised next to no gain, so its structure is the one to which the parallel start relaxed. The list leaves out the state without moments, which lies at +2848."]}}